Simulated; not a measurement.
{"material": "amorphous SiO₂/largely crystalline HfO₂ with an oxide layer of 50% Rb and 50% Tb", "family": "dipole layers between amorphous silica and largely crystalline hafnia", "design": {"dopant": "Rb", "codopant": "Tb", "share": 50}, "added_cations_1e14_per_cm2": {"Rb": 3.63, "Tb": 3.63}, "method": "Learned potentials made this structure. NEP89 quenched the two films, and PET-MAD relaxed them, and then, with every mass set to 25 u, melted the middle of the stack at 5000 K, held it at 3200 K for 4.5 ps, cooled it to 1400 K in 9 ps and then to 100 K, and relaxed it. r²SCAN in our DFT code at 500 eV (PAW, Γ point, dipole correction) then relaxed it for up to 12 steps, towards 0.12 eV/Å. Atoms tagged 0 stayed where the potentials put them, and those tagged 2 moved as one body. The undoped stacks' and crystalline oxides' values were calculated beforehand in our DFT code, with the same PAW files. A threshold shift is the vacuum step of a blank, which is the same stack with a layer of HfO₂, less this stack's. The learned potential is poor for open 4f shells, so it melted Y in place of Tb, and only the DFT relaxation tells the two apart. There Tb is trivalent, with its 4f electrons held in the core, so their levels are left out of the gap.", "check_against_measurements": "This method missed its check: for six elements, differences between mean shifts were 0.32 V off, where 0.25 was allowed and predicting no change gives 0.44. That supports a large change's direction, and not its size. The other quantities are unchecked. No measured shift was compared for Rb. No measured shift was compared for Tb.", "limits": "There is no silicon channel, gate metal or fixed charge, and the layer was put at the interface by hand. The potentials have no explicit long-range electrostatics. PET-MAD's energies favour large dipoles more than r²SCAN's do, so it probably exaggerates differences between layers. The slab's free faces can set its gap. The melt's height is fixed by an assumed volume for each oxide, which the added thickness mostly repeats.", "note": "This is one small glass. Its step scatters from glass to glass by 0.6 to 1.2 V, depending on the layer, so only the mean of many is a prediction. A state's shares are as our DFT code divides it among the atoms, and another division would give other shares.", "caution": "Some of these results are doubtful; see the notes after them.", "zero_of_the_shifts": "The blank only adds HfO₂ to HfO₂, which should shift nothing, yet its vacuum step lies 0.26 ± 0.05 V from that of the stack with no layer, for an unknown cause. So the zero of these shifts is unsure by about that much, and those from the blank were mostly more negative than the measured ones.", "threshold_shift_of_all_cells_V": {"mean": -1.155, "standard_error": 0.095, "cells": 125, "mean_from_the_stack_with_no_layer": -0.887}, "r2SCAN": {"vacuum_step_hafnia_less_silica_eV": -0.459, "slab_gap_eV": 4.241, "highest_filled_state_shares": {"Si": 0.0, "O": 0.94, "Hf": 0.05, "Tb": 0.0, "Rb": 0.01}, "lowest_empty_state_shares": {"Si": 0.03, "O": 0.51, "Hf": 0.37, "Tb": 0.03, "Rb": 0.06}, "threshold_shift_V": -1.407, "largest_force_left_eV_per_angstrom": 0.205, "dopants": {"Rb": {"effective_coordination_number": 6.02, "oxygen_bond_angstrom": 2.947, "share_of_its_oxygens_on_Si": 0.58, "share_of_its_oxygens_on_Hf": 0.46}, "Tb": {"effective_coordination_number": 4.97, "oxygen_bond_angstrom": 2.239, "share_of_its_oxygens_on_Si": 0.75, "share_of_its_oxygens_on_Hf": 0.31}}, "Si_O_Si_bridges": 41, "oxygens_on_one_Si": 14, "O_O_bonds": 0}, "structure_from_the_learned_potentials": {"cell_angstrom": [10.5, 10.5, 30.0], "elements": "Si O O O O Si O Si O O O O O O O O Si O O O O Si Si O Si Si Si Si O O O O O O O O O Si O O O Si Si O O O Si O Si Si Si Si O O Si O O O O O O O Si Si O O Si Si O Si O O O O O O O Hf O O O O O O Hf Hf Hf Hf Hf Hf Hf O O Hf Hf Hf Hf Hf Hf Hf Hf Hf Hf O O O O O Hf O O O Hf O O Hf O O O O O O O O O O O O O Hf O O Hf O O O O O Hf O O O O O O O Tb Rb Rb O O O O Rb O Tb O Rb Tb Tb", "tags": "0000011001100101111111111000100010000001101111100111010010010100111111102211121211121211122221211111122122122111212211122212221222112222111221121111111111111111", "positions_angstrom": [[9.438, 1.567, 7.632], [3.667, 6.087, 7.791], [10.252, 8.343, 6.012], [7.912, 2.169, 7.785], [0.241, 3.894, 8.913], [8.735, 0.438, 12.145], [6.69, 2.987, 11.692], [0.986, 3.529, 7.54], [6.335, 0.138, 7.546], [9.682, 4.429, 11.128], [10.095, 0.254, 11.326], [3.45, 8.221, 9.315], [4.907, 9.695, 5.655], [1.362, 2.074, 11.133], [9.073, 8.654, 8.511], [6.586, 3.209, 14.168], [0.831, 7.175, 11.631], [7.461, 0.515, 11.154], [1.188, 5.973, 10.512], [5.272, 8.332, 11.633], [3.533, 10.088, 13.905], [6.072, 7.052, 11.117], [3.647, 0.054, 17.325], [2.052, 8.059, 12.077], [10.432, 5.141, 9.878], [6.342, 1.71, 7.902], [2.511, 9.424, 8.725], [1.383, 8.343, 6.215], [8.88, 9.747, 13.233], [2.467, 2.821, 7.662], [5.47, 8.047, 7.595], [5.261, 2.635, 7.086], [4.257, 4.907, 15.229], [9.355, 0.16, 6.851], [1.267, 4.969, 6.866], [10.402, 2.577, 6.776], [9.43, 6.233, 9.252], [3.481, 10.419, 6.066], [10.253, 1.352, 9.026], [1.856, 10.315, 9.925], [5.355, 6.471, 9.741], [2.72, 5.62, 6.545], [1.722, 2.683, 12.615], [3.064, 3.496, 12.484], [5.938, 1.885, 9.442], [5.958, 5.909, 12.258], [7.69, 3.156, 12.987], [7.583, 8.795, 6.266], [6.082, 9.27, 6.731], [6.166, 1.53, 10.993], [2.845, 0.784, 14.665], [8.989, 7.673, 9.824], [2.229, 6.995, 5.781], [6.354, 10.023, 13.827], [9.071, 9.065, 6.922], [2.196, 9.582, 5.496], [8.682, 1.859, 13.002], [1.453, 8.596, 7.821], [3.56, 4.339, 5.878], [7.573, 7.532, 10.588], [3.37, 10.364, 7.707], [10.14, 8.055, 10.906], [4.518, 7.212, 8.604], [3.714, 2.834, 6.565], [8.602, 4.461, 13.38], [0.114, 6.278, 12.866], [7.786, 9.617, 14.421], [10.04, 4.778, 12.663], [0.556, 3.654, 13.224], [0.624, 0.907, 10.305], [1.669, 1.44, 13.731], [3.457, 1.497, 5.635], [0.278, 9.813, 22.477], [3.782, 2.039, 22.685], [2.094, 3.397, 20.664], [2.046, 0.751, 20.266], [0.132, 1.067, 18.644], [7.281, 0.567, 24.066], [7.426, 3.507, 18.824], [7.276, 9.813, 22.479], [1.992, 3.157, 17.05], [5.451, 5.879, 20.426], [5.61, 3.35, 20.779], [5.528, 6.974, 24.497], [7.366, 4.79, 20.41], [3.78, 0.566, 24.065], [8.998, 2.178, 19.294], [7.193, 10.207, 20.426], [3.878, 3.501, 16.535], [2.029, 8.404, 22.962], [9.029, 3.158, 22.981], [9.027, 4.532, 24.451], [2.03, 1.717, 24.501], [9.156, 7.391, 19.35], [5.529, 8.404, 22.961], [0.284, 10.001, 20.255], [1.723, 2.313, 18.875], [5.681, 2.323, 18.906], [5.845, 7.398, 19.183], [3.767, 4.736, 20.405], [3.572, 9.987, 20.392], [7.278, 5.824, 24.076], [3.778, 5.824, 24.076], [7.354, 0.944, 18.658], [9.028, 6.973, 24.497], [5.527, 9.778, 24.429], [5.7, 2.64, 16.869], [2.027, 4.532, 24.45], [5.53, 3.156, 22.982], [5.448, 8.703, 20.747], [7.421, 8.757, 19.024], [1.997, 8.773, 20.85], [0.278, 5.823, 24.075], [3.836, 2.061, 14.978], [3.777, 4.564, 22.496], [0.28, 0.567, 24.065], [8.885, 3.357, 20.912], [0.063, 3.529, 18.967], [10.387, 8.864, 18.711], [0.278, 4.565, 22.495], [5.528, 4.532, 24.45], [7.279, 4.566, 22.495], [2.261, 5.929, 20.151], [0.279, 2.042, 22.686], [9.032, 9.776, 24.43], [2.028, 6.973, 24.495], [5.376, 0.688, 20.216], [3.779, 7.287, 22.68], [0.278, 7.287, 22.678], [9.029, 8.403, 22.962], [5.522, 7.686, 17.331], [9.099, 8.672, 20.926], [2.031, 3.156, 22.982], [9.03, 1.716, 24.503], [7.278, 7.287, 22.679], [7.281, 2.042, 22.687], [0.01, 6.15, 18.683], [9.114, 5.922, 20.802], [0.439, 5.019, 20.282], [5.532, 1.716, 24.504], [2.03, 9.779, 24.43], [7.469, 6.242, 18.871], [8.999, 0.682, 20.644], [3.774, 9.812, 22.477], [3.676, 1.447, 18.203], [4.208, 3.984, 18.579], [6.963, 9.427, 17.037], [4.874, 7.723, 14.514], [10.209, 2.053, 15.653], [4.828, 0.998, 11.64], [5.067, 10.403, 16.579], [7.747, 8.281, 15.327], [3.446, 9.38, 18.423], [1.845, 7.341, 17.222], [2.44, 0.204, 16.188], [5.935, 1.279, 15.007], [7.956, 0.324, 15.591], [7.308, 5.411, 16.113], [4.84, 4.32, 13.184], [3.66, 9.601, 11.807]]}, "structure_after_r2SCAN": {"cell_angstrom": [10.5, 10.5, 30.0], "elements": "Si O O O O Si O Si O O O O O O O O Si O O O O Si Si O Si Si Si Si O O O O O O O O O Si O O O Si Si O O O Si O Si Si Si Si O O Si O O O O O O O Si Si O O Si Si O Si O O O O O O O Hf O O O O O O Hf Hf Hf Hf Hf Hf Hf O O Hf Hf Hf Hf Hf Hf Hf Hf Hf Hf O O O O O Hf O O O Hf O O Hf O O O O O O O O O O O O O Hf O O Hf O O O O O Hf O O O O O O O Tb Rb Rb O O O O Rb O Tb O Rb Tb Tb", "tags": "0000011001100101111111111000100010000001101111100111010010010100111111102211121211121211122221211111122122122111212211122212221222112222111221121111111111111111", "positions_angstrom": [[9.438, 1.567, 7.632], [3.667, 6.087, 7.791], [10.252, 8.343, 6.012], [7.912, 2.169, 7.785], [0.241, 3.894, 8.913], [8.835, 0.404, 12.162], [6.948, 3.031, 11.555], [0.986, 3.529, 7.54], [6.335, 0.138, 7.546], [9.708, 4.438, 11.135], [10.207, 0.212, 11.36], [3.45, 8.221, 9.315], [4.907, 9.695, 5.655], [1.349, 2.133, 11.097], [9.073, 8.654, 8.511], [6.577, 3.063, 14.047], [0.865, 7.192, 11.598], [7.614, 0.512, 11.099], [1.211, 5.982, 10.488], [5.291, 8.428, 11.455], [3.576, 10.228, 13.84], [6.088, 7.092, 11.092], [3.56, 0.025, 17.248], [2.108, 8.059, 12.059], [10.441, 5.147, 9.877], [6.342, 1.71, 7.902], [2.511, 9.424, 8.725], [1.383, 8.343, 6.215], [8.881, 9.696, 13.224], [2.467, 2.821, 7.662], [5.47, 8.047, 7.595], [5.261, 2.635, 7.086], [4.274, 4.863, 15.196], [9.355, 0.16, 6.851], [1.267, 4.969, 6.866], [10.402, 2.577, 6.776], [9.43, 6.233, 9.252], [3.481, 10.419, 6.066], [10.253, 1.352, 9.026], [1.897, 10.357, 9.912], [5.39, 6.476, 9.717], [2.72, 5.62, 6.545], [1.722, 2.686, 12.602], [3.117, 3.398, 12.466], [5.913, 1.793, 9.469], [5.925, 5.996, 12.266], [7.773, 3.116, 12.97], [7.583, 8.795, 6.266], [6.082, 9.27, 6.731], [6.351, 1.57, 11.01], [2.712, 0.793, 14.656], [9.01, 7.678, 9.824], [2.229, 6.995, 5.781], [6.305, 9.467, 13.848], [9.071, 9.065, 6.922], [2.196, 9.582, 5.496], [8.785, 1.832, 12.995], [1.453, 8.596, 7.821], [3.56, 4.339, 5.878], [7.609, 7.541, 10.605], [3.37, 10.364, 7.707], [10.194, 8.079, 10.863], [4.518, 7.212, 8.604], [3.714, 2.834, 6.565], [8.645, 4.436, 13.409], [0.112, 6.313, 12.819], [7.804, 9.466, 14.428], [10.06, 4.8, 12.668], [0.625, 3.72, 13.221], [0.643, 0.928, 10.3], [1.56, 1.4, 13.667], [3.457, 1.497, 5.635], [0.164, 9.863, 22.469], [3.668, 2.089, 22.677], [1.975, 3.411, 20.671], [1.989, 0.775, 20.216], [0.046, 1.084, 18.642], [7.167, 0.616, 24.057], [7.312, 3.523, 18.822], [7.163, 9.862, 22.47], [1.898, 3.123, 16.995], [5.296, 5.912, 20.347], [5.5, 3.39, 20.771], [5.415, 7.023, 24.488], [7.229, 4.821, 20.398], [3.666, 0.615, 24.056], [8.908, 2.207, 19.294], [7.125, 10.216, 20.41], [3.819, 3.448, 16.5], [1.915, 8.454, 22.953], [8.916, 3.207, 22.973], [8.914, 4.581, 24.442], [1.916, 1.766, 24.493], [9.026, 7.417, 19.352], [5.415, 8.453, 22.953], [0.202, 10.042, 20.25], [1.643, 2.341, 18.846], [5.59, 2.335, 18.849], [5.73, 7.442, 19.125], [3.644, 4.738, 20.392], [3.499, 10.007, 20.379], [7.164, 5.873, 24.067], [3.664, 5.874, 24.067], [7.288, 0.942, 18.62], [8.914, 7.022, 24.488], [5.414, 9.828, 24.42], [5.594, 2.59, 16.833], [1.913, 4.581, 24.442], [5.416, 3.205, 22.974], [5.352, 8.724, 20.736], [7.303, 8.784, 18.989], [1.902, 8.813, 20.834], [0.165, 5.872, 24.066], [3.694, 2.05, 14.96], [3.663, 4.613, 22.488], [0.166, 0.616, 24.056], [8.803, 3.427, 20.89], [-0.026, 3.54, 18.942], [10.309, 8.875, 18.746], [0.164, 4.614, 22.486], [5.415, 4.581, 24.441], [7.166, 4.615, 22.487], [2.127, 5.92, 20.102], [0.165, 2.092, 22.677], [8.918, 9.826, 24.421], [1.914, 7.022, 24.486], [5.29, 0.705, 20.162], [3.665, 7.337, 22.671], [0.164, 7.336, 22.669], [8.915, 8.452, 22.953], [5.468, 7.716, 17.261], [8.946, 8.738, 20.911], [1.917, 3.205, 22.973], [8.916, 1.765, 24.495], [7.165, 7.336, 22.67], [7.167, 2.091, 22.678], [-0.165, 6.134, 18.679], [8.977, 5.982, 20.818], [0.291, 5.022, 20.275], [5.418, 1.766, 24.495], [1.916, 9.828, 24.421], [7.34, 6.264, 18.868], [8.902, 0.737, 20.649], [3.66, 9.862, 22.468], [3.564, 1.416, 18.102], [4.051, 3.918, 18.573], [6.864, 9.556, 16.995], [4.467, 7.653, 14.637], [10.072, 1.965, 15.684], [5.161, 1.08, 11.957], [4.913, 10.378, 16.382], [8.044, 8.32, 15.532], [3.444, 9.376, 18.393], [1.781, 7.332, 17.466], [2.309, 0.113, 16.116], [5.675, 0.984, 14.492], [7.727, 0.374, 15.356], [7.253, 5.415, 16.15], [4.879, 4.316, 13.183], [3.685, 9.646, 11.752]]}, "notes_on_the_results": {"known_limit": "Where our DFT code holds a lanthanide's 4f shell in the core, it uses pslibrary's PAW files with an added f projector. That projector was set by agreement with VASP, so a repeat in VASP isn't wholly independent. "}, "run_times": ["melt and quench of 2 cells with the learned potential PET-MAD, 64 runs (160 atoms): 2,003 to 4,885 s each on 4 vCPUs (AMD EPYC, Intel Xeon).", "r²SCAN relaxation in our DFT code, 125 runs (160 atoms): 117 to 984 s each on 16 vCPUs (AMD EPYC, Intel Xeon).", "HSE06 single point in our DFT code, 4 runs (160 atoms): 508 to 634 s each on 16 vCPUs (AMD EPYC)."]}